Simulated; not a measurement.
{"conductor": "Mo (bcc)", "grain_boundary": "asymmetric 34.3° tilt boundary about [110], (-6 6 5)/(1 -1 -3)", "series": ["Asymmetric tilt boundaries about [110] in Mo (bcc)", "The asymmetric 34.3° tilt boundary about [110], (-6 6 5)/(1 -1 -3) in cubic conductors"], "method_of_the_energies": "Plane-wave PAW DFT in our DFT code, at 0 K, without vibrations or spin–orbit coupling. The periodic cell has 308 atoms, and two boundaries about 25 Å apart, which an inversion makes alike. r²SCAN relaxed its atoms (to 0.015 eV/Å, on a coarser mesh, and without the program's test for saddles) and its third vector. The energies are single points on a mesh of 22 k-points in the whole zone, in a single layer along the normal, with a Gaussian smearing of 0.15 eV extrapolated to none, and with the search for lower electronic states on. Those in PBEsol and RPBE are on r²SCAN's structures, scaled evenly to each method's own bulk volume. The plane waves fade out smoothly around 450 eV in r²SCAN, 450 eV in PBEsol and 450 eV in RPBE. The boundary's energy is the excess over the perfect crystal, strained as each grain is, on the same k-points in the plane, so that much of their error cancels.", "method_of_the_resistance": "Landauer transmission at zero bias between two semi-infinite perfect crystals, from plane-wave PAW DFT in our DFT code, in r²SCAN, PBEsol and LAK (the meta-GGA of Lebeda, Aschebrock and Kümmel), all on one structure. The junction's potential comes from a slab of 346 atoms, with about 15 Å or more of each crystal, k-points that span 38 Å or more, a Gaussian smearing of 0.1 eV and no search for lower electronic states. Each crystal's potential comes from a bulk run of its own. The plane waves fade out smoothly around 450 eV in r²SCAN, 300 eV in PBEsol and 570 eV in LAK. The conductance per area, G, is averaged over the electrons' energies at 300 K, with the atoms at rest, and is summed over 68 inequivalent k-points in r²SCAN, on a fixed mesh of 22×6. With G₁ and G₂ the perfect crystals' ballistic conductances, the specific resistance is 1/G − (1/G₁ + 1/G₂)/2, a formula that takes the arriving electrons' directions to be randomised. 1 fΩ m² is 10⁻¹⁵ Ω m². The junction is one boundary of the periodic cell, cut midway to the next on each side, and not relaxed again. The program's second, refined self-consistent run was left out.", "structure_found_by": "Learned potentials only proposed the structures. 2 independent searches, and one more from their best, made 3,222 trials on the learned NEP89 and PET-MAD-XS, many with annealing, that varied the grains' slide and the boundary's number of atoms. The learned PET-MAD ranked the best. r²SCAN relaxed 5 candidates, and this is the lowest that ended soundly, as the relaxation's mesh ranked them. No larger repeat was tried, and the search kept the boundary to a layer about 10 Å thick.", "tests": "These tests began from our usual meshes, which have a single layer of k-points along the normal. We tested one randomly drawn high-angle boundary in each of nine conductors, in r²SCAN. Grains about 1.7 times as thick changed the energy by at most 3%. Outside MoSi2, they changed the resistance by 4% in Cu and by under 2% in the rest. In six, 18 Å of each crystal in place of 11, and a finer sum over k-points, each changed the resistance by under 1%. MoSi2's changed by 7% with a longer slab and by 2% with a finer sum. Searches twice as long, from other seeds, changed the energy by at most 1.9% for eight boundaries in elemental metals and eight in compounds, but two of their resistances by 5 and 9%. For one boundary each in CoAl, RhAl, IrAl, NiSi and NiSi2, 22 Å of each crystal in place of 15 changed the resistance by at most 0.4%, though a crystal's potential had strayed by up to 0.5 eV. On 15 ordered grain boundaries in 11 conductors, 25 Å of each crystal in the slab changed the resistance by at most 0.5%. As a second code, SIESTA with TBtrans repeated 21 of our smaller general boundaries and faults in PBEsol, on the same structures and by the same formula. Of those, 9 had guests, and all were drawn at random. Our DFT code's whole resistance differed from SIESTA's by a median 0.9%, and by at most 19%.", "lab_check": "This method missed its lab check. As a share of what measured polycrystals show for each boundary crossed, which is itself uncertain by up to twofold, the median resistance of three to five clean general boundaries was about 110% in Al, 30% in Cu and 30% in Ni. Against less certain measurements it was about 110% in Ag, 50% in Au and 90% in Mo. In Zn the search gave too few boundaries to compare. Earlier studies by this method missed too, as real boundaries in bulk metals resisted more than the calculated ones. These energies haven't been compared with measurements.", "geometry": {"chosen": "As one of a series of tilts about [110], with unlike planes on the two sides.", "lower grain": {"plane": "(-6 6 5)", "along_x": "[-1 -1 0]"}, "upper grain": {"plane": "(1 -1 -3)", "along_x": "[-1 -1 0]"}, "disorientation_deg": 34.3, "that_smallest_equivalent_rotation's_axis_from_the_boundary's_normal_deg": 90, "within_Brandon's_limit_of": "Σ27, at 2.7° from it", "largest_strain_of_either_grain_in_the_plane_percent": 0.51, "r²SCAN_lattice_constants_A": [3.151, 3.151, 3.151]}, "energy_J_m2": {"r²SCAN": 2.19, "PBEsol": 2.15, "RPBE": 1.96}, "second_code": {"about": "The energy in J/m², from r²SCAN single points without spin in both programs, on the same structures and the same coarser k-points. VASP's cutoff is 600 eV.", "our DFT code": 2.223, "VASP": 2.212, "difference_percent": -0.5}, "resistance": {"r²SCAN": {"specific_resistance_fOhm_m2": 1.0, "conductance_per_fOhm_m2": 0.5477, "perfect_crystal's_ballistic_conductance_per_fOhm_m2": {"lower grain": 1.2, "upper grain": 1.23}, "percent_of_channels_reflected": {"lower grain": 54.5, "upper grain": 55.5}, "percent_that_must_reflect_for_want_of_a_channel_at_the_same_wavevector_of_this_cell": {"lower grain": 6.0, "upper grain": 8.0}, "change_in_the_resistance_on_every_other_k_point_percent": 0.9}, "PBEsol": {"specific_resistance_fOhm_m2": 0.945, "conductance_per_fOhm_m2": 0.5751, "perfect_crystal's_ballistic_conductance_per_fOhm_m2": {"lower grain": 1.25, "upper grain": 1.27}, "percent_of_channels_reflected": {"lower grain": 53.9, "upper grain": 54.8}, "percent_that_must_reflect_for_want_of_a_channel_at_the_same_wavevector_of_this_cell": {"lower grain": 6.0, "upper grain": 7.0}, "change_in_the_resistance_on_every_other_k_point_percent": 0.7}, "LAK": {"specific_resistance_fOhm_m2": 1.07, "conductance_per_fOhm_m2": 0.5192, "perfect_crystal's_ballistic_conductance_per_fOhm_m2": {"lower grain": 1.15, "upper grain": 1.18}, "percent_of_channels_reflected": {"lower grain": 55.0, "upper grain": 56.1}, "percent_that_must_reflect_for_want_of_a_channel_at_the_same_wavevector_of_this_cell": {"lower grain": 5.0, "upper grain": 7.0}, "change_in_the_resistance_on_every_other_k_point_percent": 1.0}}, "its_range_across_methods_as_percent_of_their_mean": 12.3, "resistivity_that_one_such_boundary_across_a_line_every_10_nm_would_add_uOhm_cm": {"r²SCAN": 10.0, "PBEsol": 9.45, "LAK": 10.7}, "resistance_over_that_of_a_wall_that_scatters_every_electron_at_random": {"r²SCAN": 1.2, "PBEsol": 1.2, "LAK": 1.2}, "copper_by_the_same_methods": {"of": "the same boundary", "specific_resistance_fOhm_m2": {"r²SCAN": 0.179, "PBEsol": 0.178, "LAK": 0.183}, "this_one's_over_that": {"r²SCAN": 5.6, "PBEsol": 5.3, "LAK": 5.8}}, "another_form_of_this_boundary": {"about": "In r²SCAN, the next form, as the relaxation's mesh ranked them.", "energy_J_m2": 2.19, "specific_resistance_fOhm_m2": 0.964}, "the_boundary": {"about": "In r²SCAN, against the perfect crystal with as many atoms. An atom is disturbed if its dozen or so nearest neighbours lie, as a root mean square, over 0.27 Å from their places on either side.", "repeat's_area_A2": 98.3, "excess_volume_A3_per_A2": 0.28, "disturbed_atoms_per_nm2": 32.6, "thickness_of_their_layer_A": 5.8, "change_in_pairs_within_3.8_A_per_nm2": {"Mo–Mo": -10.2}, "shortest_distances_A": {"Mo–Mo": {"here": 2.37, "in_the_bulk": 2.73}}, "roomiest_hole's_distance_to_its_atoms_A": {"here": 2.2, "in_the_bulk": 1.76}}, "structure": {"repeat_in_the_plane_A": [[4.4559, 0.0, 0.0], [2.2279, 22.0551, 0.0]], "lower_crystal": {"fills_the_heights_below_A": -0.08, "vectors_A": [[4.4559, 0.0, 0.0], [-2.228, 22.0551, 0.0], [-2.228, 9.0947, 0.1596]], "atoms_A": [["Mo", 1.114, 11.028, 0.0]]}, "atoms_between_A": [["Mo", 1.114, 11.028, 0.0], ["Mo", 3.342, 20.128, 0.155], ["Mo", 3.342, 7.153, 0.319], ["Mo", 5.57, 16.265, 0.471], ["Mo", 1.114, 3.288, 0.643], ["Mo", 3.342, 12.394, 0.792], ["Mo", 5.57, 21.483, 0.956], ["Mo", 1.114, 8.518, 1.116], ["Mo", 3.342, 17.627, 1.274], ["Mo", 3.342, 4.647, 1.442], ["Mo", 5.57, 13.758, 1.591], ["Mo", 1.114, 0.788, 1.762], ["Mo", 3.342, 9.885, 1.907], ["Mo", 5.57, 18.985, 2.075], ["Mo", 1.114, 6.012, 2.235], ["Mo", 3.342, 15.122, 2.386], ["Mo", 3.342, 2.145, 2.564], ["Mo", 5.57, 11.25, 2.703], ["Mo", 3.343, 20.347, 2.882], ["Mo", 3.342, 7.377, 3.03], ["Mo", 5.57, 16.483, 3.189], ["Mo", 1.114, 3.508, 3.363], ["Mo", 3.342, 12.617, 3.502], ["Mo", 5.57, 21.707, 3.681], ["Mo", 1.115, 8.748, 3.813], ["Mo", 3.342, 17.841, 3.987], ["Mo", 3.342, 4.869, 4.152], ["Mo", 5.571, 13.978, 4.297], ["Mo", 1.114, 1.009, 4.489], ["Mo", 3.342, 10.115, 4.609], ["Mo", 5.57, 19.203, 4.793], ["Mo", 1.114, 6.238, 4.943], ["Mo", 3.342, 15.339, 5.1], ["Mo", 3.342, 2.368, 5.286], ["Mo", 5.57, 11.482, 5.409], ["Mo", 3.342, 20.564, 5.594], ["Mo", 3.342, 7.609, 5.718], ["Mo", 5.57, 16.7, 5.897], ["Mo", 1.114, 3.73, 6.086], ["Mo", 3.343, 12.837, 6.215], ["Mo", 5.57, 21.925, 6.418], ["Mo", 1.113, 8.989, 6.522], ["Mo", 3.342, 18.06, 6.71], ["Mo", 3.342, 5.101, 6.868], ["Mo", 5.569, 14.198, 7.02], ["Mo", 1.114, 1.23, 7.213], ["Mo", 3.342, 10.368, 7.308], ["Mo", 5.57, 19.415, 7.513], ["Mo", 1.114, 6.484, 7.643], ["Mo", 3.342, 15.55, 7.8], ["Mo", 3.342, 2.595, 8.031], ["Mo", 5.57, 11.716, 8.15], ["Mo", 3.342, 20.766, 8.328], ["Mo", 3.341, 7.846, 8.379], ["Mo", 5.57, 16.902, 8.613], ["Mo", 1.114, 3.951, 8.751], ["Mo", 3.342, 13.061, 8.943], ["Mo", 3.341, 0.072, 9.086], ["Mo", 1.114, 9.256, 9.196], ["Mo", 3.342, 18.26, 9.41], ["Mo", 3.342, 5.371, 9.548], ["Mo", 5.569, 14.411, 9.733], ["Mo", 1.113, 1.482, 9.972], ["Mo", 3.342, 10.644, 10.051], ["Mo", 5.571, 19.595, 10.274], ["Mo", 1.113, 6.721, 10.42], ["Mo", 3.341, 15.788, 10.555], ["Mo", 3.342, 2.806, 10.836], ["Mo", 3.341, 8.153, 10.874], ["Mo", 3.342, 20.913, 11.008], ["Mo", 5.571, 11.908, 11.018], ["Mo", 5.569, 17.074, 11.217], ["Mo", 1.113, 4.316, 11.289], ["Mo", 3.341, 13.322, 11.517], ["Mo", 3.34, 0.248, 11.621], ["Mo", 1.114, 9.449, 11.926], ["Mo", 3.341, 18.508, 12.092], ["Mo", 3.34, 5.306, 12.451], ["Mo", 5.569, 14.717, 12.587], ["Mo", 1.112, 0.771, 12.966], ["Mo", 3.34, 10.583, 13.165], ["Mo", 3.341, 7.834, 13.22], ["Mo", 3.339, 15.918, 13.418], ["Mo", 1.111, 3.247, 13.513], ["Mo", 5.567, 17.883, 13.597], ["Mo", 5.567, 20.595, 13.695], ["Mo", 1.112, 5.921, 13.895], ["Mo", 3.339, 13.173, 13.941], ["Mo", 3.338, 1.252, 14.342], ["Mo", 1.113, 8.609, 14.424], ["Mo", 5.567, 11.262, 14.635], ["Mo", 3.34, 3.917, 14.837], ["Mo", 3.338, 18.613, 14.846], ["Mo", 3.338, 21.27, 15.173], ["Mo", 5.567, 13.962, 15.181], ["Mo", 3.339, 6.564, 15.399], ["Mo", 5.566, 16.559, 15.741], ["Mo", 3.339, 9.322, 15.787], ["Mo", 1.111, 1.934, 15.795], ["Mo", 5.566, 19.306, 16.186], ["Mo", 3.339, 11.932, 16.188], ["Mo", 1.111, 4.592, 16.292], ["Mo", 3.338, 14.636, 16.625], ["Mo", 5.567, 21.949, 16.666], ["Mo", 1.111, 7.28, 16.771], ["Mo", 3.338, 17.269, 17.11], ["Mo", 1.111, 9.957, 17.173], ["Mo", 3.338, 2.573, 17.208], ["Mo", 5.566, 12.619, 17.588], ["Mo", 3.339, 19.964, 17.623], ["Mo", 3.339, 5.249, 17.689], ["Mo", 5.566, 15.281, 18.058], ["Mo", 1.11, 0.548, 18.092], ["Mo", 3.339, 7.95, 18.18], ["Mo", 5.567, 17.95, 18.562], ["Mo", 3.339, 10.633, 18.596], ["Mo", 1.111, 3.246, 18.643], ["Mo", 3.339, 13.283, 19.036], ["Mo", 5.566, 20.616, 19.056], ["Mo", 1.111, 5.927, 19.127], ["Mo", 3.34, 15.942, 19.509], ["Mo", 3.339, 1.228, 19.546], ["Mo", 1.111, 8.618, 19.58], ["Mo", 3.339, 18.601, 19.974], ["Mo", 5.567, 11.282, 20.015], ["Mo", 3.339, 3.913, 20.056], ["Mo", 5.567, 13.94, 20.457], ["Mo", 3.339, 21.282, 20.489], ["Mo", 3.339, 6.598, 20.535], ["Mo", 5.568, 16.604, 20.944], ["Mo", 1.111, 1.899, 20.98], ["Mo", 3.34, 9.279, 20.998], ["Mo", 5.568, 19.278, 21.425], ["Mo", 3.34, 11.944, 21.447], ["Mo", 1.112, 4.587, 21.486], ["Mo", 3.34, 14.604, 21.894], ["Mo", 5.568, 21.952, 21.92], ["Mo", 1.113, 7.267, 21.964], ["Mo", 3.34, 17.273, 22.375], ["Mo", 1.113, 9.941, 22.417], ["Mo", 3.34, 2.573, 22.418], ["Mo", 3.34, 19.942, 22.853], ["Mo", 5.568, 12.605, 22.868], ["Mo", 3.341, 5.255, 22.905], ["Mo", 5.569, 15.268, 23.325], ["Mo", 1.113, 0.567, 23.352], ["Mo", 3.341, 7.931, 23.385], ["Mo", 5.569, 17.939, 23.804], ["Mo", 3.341, 10.604, 23.843], ["Mo", 1.113, 3.246, 23.846], ["Mo", 5.569, 20.616, 24.29], ["Mo", 3.341, 13.269, 24.297], ["Mo", 1.113, 5.926, 24.333], ["Mo", 3.342, 15.933, 24.752], ["Mo", 3.342, 1.238, 24.782], ["Mo", 1.114, 8.599, 24.812]], "upper_crystal": {"fills_the_heights_above_A": 25.02, "vectors_A": [[-4.4559, 0.0, 0.0], [2.228, -7.3517, 0.0], [0.0, 2.6729, 0.476]], "atoms_A": [["Mo", 3.342, 1.238, 24.782]]}}, "run_times": ["r²SCAN relaxation of the bulk, in our DFT code (1 atoms): 6 s on 16 vCPUs (AMD EPYC).", "r²SCAN relaxation of the two strained crystals, in our DFT code (1 atoms): 20 s on one H100.", "search for the boundary's low forms, on the learned potentials NEP89, PET-MAD-XS and PET-MAD, 3 runs: 3,093 to 3,109 s each on 32 vCPUs (Intel Xeon).", "r²SCAN relaxation of a form of the boundary, in our DFT code, 5 runs (301 to 308 atoms): 429 to 1,568 s each on 32 vCPUs (AMD EPYC, AMD EPYC 9755, Intel Xeon).", "r²SCAN single points of the grains' perfect crystals, in our DFT code (1 atoms): 11 s on 16 vCPUs (Intel Xeon).", "r²SCAN single point of the bicrystal, in our DFT code, 2 runs (308 atoms): 116 to 119 s each on one H100.", "r²SCAN single points of the grains' perfect crystals, in our DFT code (1 atoms): 13 s on one H100.", "PBEsol relaxation of the bulk, in our DFT code (1 atoms): 7 s on 16 vCPUs (AMD EPYC).", "PBEsol single point of the bicrystal, in our DFT code (308 atoms): 70 s on one H100.", "PBEsol single points of the grains' perfect crystals, in our DFT code (1 atoms): 36 s on 16 vCPUs (Intel Xeon 6975P-C).", "RPBE relaxation of the bulk, in our DFT code (1 atoms): 9 s on 16 vCPUs (AMD EPYC).", "RPBE single point of the bicrystal, in our DFT code (308 atoms): 71 s on one H100.", "RPBE single points of the grains' perfect crystals, in our DFT code (1 atoms): 35 s on 16 vCPUs (Intel Xeon Platinum 8488C).", "r²SCAN transmission in our DFT code, 2 runs (346 atoms): 424 to 430 s each on one H100.", "PBEsol transmission in our DFT code (346 atoms): 410 s on one H100.", "LAK transmission in our DFT code (346 atoms): 554 s on one H100."]}